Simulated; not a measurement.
{"formula": "K2OsBr6", "space_group": "I4/mmm", "property": "electronic permittivity and Born charges", "method": {"name": "HSE06 perturbation theory, with the ions held, on the structure from r²SCAN+rVV10, in its magnetic order", "program": "dft", "known_error": "In our tests of HSE06 on 15 magnetic insulators, beside four in which it gave no value or didn't finish, the electronic permittivity was typically 6% from the measured one, and no crystal's mean error was much over 10%, except in two compounds of Eu, whose values were 20 and 51% too high, but no tested crystal had a moment on a 4d or 5d metal."}, "notes": ["The indices and the reflectance, at normal incidence, hold well below the gap and above the vibrations, and the polarisability is by Clausius and Mossotti's relation. A single permittivity is a mean over directions, and the single index and the reflectance follow from the mean electronic permittivity. The principal indices are listed lowest first, and the birefringence is their spread.", "Tensors have x along a and y in the plane of a and b, and a Born tensor is that of the atom at its site's listed position, with a row for each direction of the field. An element's sites are numbered in the structure's order.", "The remaining notes are on the crystal's structure and ground state.", "The ground state's two gaps alone don't show whether spin–orbit coupling has inverted the bands.", "Without a U, the gap in r²SCAN+rVV10 of a compound with moments on an open d shell can be several times too narrow.", "With spin–orbit coupling a gap in r²SCAN+rVV10 is usually too narrow, unless the bands are inverted, so it needn't be nearer the real one than the gap without.", "The magnetic orders were compared without spin–orbit coupling, which is strong on Os, and can change which is lowest.", "r²SCAN+rVV10 can choose the wrong magnetic order, or give one to a crystal that really has none."], "caution": "Some of these results are doubtful; see the notes after them.", "structure": {"cell": {"a": 7.466, "c": 9.604}, "sites": [["K", "4d", 0, 0.5, 0.25], ["Os", "2a", 0, 0, 0], ["Br", "4e", 0, 0, 0.2553], ["Br", "8h", 0.2373, 0.2373, 0]], "relaxed_in": "r²SCAN+rVV10", "starting_structure": "a measured one from the Crystallography Open Database"}, "values": {"electronic_permittivity": 3.94, "refractive_index": 1.99, "principal_refractive_indices": [1.956, 1.956, 2.046], "birefringence": 0.09, "reflectance_below_the_gap": 0.109, "electronic_polarisability_Å3_per_formula_unit": 31.7, "electronic_permittivity_tensor": [[3.82, 0, 0], [0, 3.82, 0], [0, 0, 4.19]], "born_charges_e": [{"site": "K", "mean": 1.28, "tensor": [[1.29, 0, 0], [0, 1.29, 0], [0, 0, 1.25]]}, {"site": "Os", "mean": 3.2, "tensor": [[2.67, 0, 0], [0, 2.67, 0], [0, 0, 4.26]]}, {"site": "Br1", "mean": -1.05, "tensor": [[-0.5, 0, 0], [0, -0.5, 0], [0, 0, -2.14]]}, {"site": "Br2", "mean": -0.91, "tensor": [[-1.06, -0.67, 0], [-0.67, -1.06, 0], [0, 0, -0.62]]}]}, "ground_state": {"method": "r²SCAN+rVV10", "program": "dft", "energy_above_hull_meV_per_atom": 5, "magnetic_order": "antiferromagnetic", "kind_of_order_is_decided_in_this_method": false}, "notes_on_the_results": {"notes": ["Where the gap without exact exchange is narrow or closed, as it is here, HSE06's electronic permittivity can be far off.", "Spin–orbit coupling more than halves the gap in r²SCAN+rVV10, so these values, which leave it out, may be far off.", "The structure's stability wasn't tested in HSE06. In r²SCAN+rVV10 a vibration at Γ is imaginary, at 29i cm⁻¹.", "The remaining notes are on the crystal's structure and ground state.", "The crystal's relaxation began in space group Fm-3m with 9 atoms in the primitive cell, and didn't keep that symmetry.", "The crystal lies 5 meV per atom above another structure of this formula, one from our own calculations in space group P2_1/c.", "The magnetic order is undecided, since the states that were compared may fill their orbitals differently.", "Against the structure on which the magnetic orders were first compared, the lowest one's relaxation strains the crystal by up to 6.0% and shifts atoms by up to 0.12 Å.", "By the formula's charges, its Os has four 5d electrons, and in an octahedron spin–orbit coupling usually leaves such an ion with no moment (J = 0). So the real crystal may well have no moments on Os, and no order of them. In our tests K₂OsBr₆ and Ba₂YIrO₆ kept their moments even with the coupling, though both are really non-magnetic (Warzanowski et al., doi:10.1103/PhysRevB.108.125120, 2023; and Hammerath et al., arXiv:1707.06027, 2017)."]}, "run_times": {"this_property": ["HSE06 single point (18 atoms, 3×3×3 k-mesh, spin-polarised): 31 s on 16 vCPUs (AMD EPYC).", "HSE06 DFPT permittivity and Born charges with their ground state (18 atoms, 3×3×3 k-mesh, further k-points of its own for the field's response, spin-polarised): 4.3 min on 32 vCPUs (AMD EPYC).", "Together these used 2.5 vCPU-hours."]}}